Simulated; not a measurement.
{"formula": "PdPt2Zn", "space_group": "P4/mmm", "property": "relaxed structure and formation energy", "method": {"name": "r²SCAN", "program": "our DFT code", "known_error": "On alloys and other crystals with few anions or none in our tests, it missed measured formation enthalpies by 0.05 eV per atom and volumes by 1.5% on average. Its competing phases and elements may have used any of our builds. Put on one zero, their energies agreed within 0.13 meV per atom in nine of ten, but about one magnetic run in fifty ended in another state."}, "notes": ["A learned potential took the relaxation's first steps, and DFT finished it. No distortion of lower symmetry was looked for, except any that an order of spins or orbitals brings, so the crystal may be unstable against one.", "The values with spin–orbit coupling rest on a further run, with no atom moved. All the others leave it out. In our tests on six compounds, our DFT code and VASP differed by 0.01 eV per atom on average in the coupling's effect on the formation energy.", "The hull is built from a list of measured and predicted phases of these elements, in the same method. Most of those were relaxed by a learned potential and then loosely by DFT, which in a few left the potential's cell as it was.", "In our tests the cohesive energies of 22 transition metals missed by 0.4 eV per atom on average, and a compound carries its elements' errors in proportion.", "The states at the Fermi level are averaged over about 0.1 eV.", "The formation energy is relative to fcc Pd (ferromagnetic in r²SCAN, unlike the real metal; the moments lower that metal by about 10 meV per Pd atom), fcc Pt and hcp Zn.", "Our list of phases has no other structure of this formula, so none was compared."], "values": {"formation_energy_eV_per_atom": -0.349, "energy_above_hull_meV_per_atom": 24, "cohesive_energy_eV_per_atom": 4.58, "band_gap_eV": 0.0, "states_at_fermi_level_per_eV_per_atom": 0.97, "unenhanced_sommerfeld_coefficient_mJ_per_K2_per_mol_of_atoms": 2.29, "density_g_per_cm3": 15.88, "volume_Å3_per_atom": 14.69, "magnetic_order": "none", "formation_energy_with_spin_orbit_eV_per_atom": -0.335, "band_gap_with_spin_orbit_eV": 0.0, "states_at_fermi_level_with_spin_orbit_per_eV_per_atom": 0.93, "dimensions_of_bonding": 3, "is_polar": false, "nearest_neighbours_Å": {"Pd–Pt": 2.75, "Pt–Zn": 2.75}, "neighbours": {"Pd": "8 Pt at 2.75 Å and 4 Zn at 2.75 Å [cuboctahedron]", "Pt": "4 Pd at 2.75 Å, 4 Zn at 2.75 Å and 4 Pt at 2.75 Å [cuboctahedron]", "Zn": "8 Pt at 2.75 Å and 4 Pd at 2.75 Å [cuboctahedron]"}, "shortest_distances_of_other_pairs_Å": {"Pd–Pd": 3.87, "Zn–Zn": 3.87}, "lowest_mixture_of_other_formulas": [{"formula": "PdPt12Zn3", "space_group": "P4/mmm", "share_of_atoms": 0.444, "formation_energy_eV_per_atom": -0.296, "structure_is_from": "Alexandria"}, {"formula": "Pd2Zn", "space_group": "Pnma", "share_of_atoms": 0.333, "formation_energy_eV_per_atom": -0.48, "structure_is_from": "the Materials Project"}, {"formula": "Pt3Zn", "space_group": "Pm-3m", "share_of_atoms": 0.222, "formation_energy_eV_per_atom": -0.364, "structure_is_from": "the Materials Project"}], "energy_above_that_mixture_meV_per_atom": 24}, "structure": {"cell": {"a": 3.894, "c": 3.873}, "sites": [["Pd", "1a", 0, 0, 0], ["Pt", "2e", 0, 0.5, 0.5], ["Zn", "1c", 0.5, 0.5, 0]], "relaxed_in": "r²SCAN", "before_relaxation": {"source": "a calculated one from the Alexandria database", "space_group": "P4/mmm", "cell": {"a": 3.919, "c": 3.934}, "sites": [["Pd", "1a", 0, 0, 0], ["Pt", "2e", 0, 0.5, 0.5], ["Zn", "1c", 0.5, 0.5, 0]]}}, "notes_on_the_results": {"notes": ["No lower state came from starting with parallel or opposed spins."]}, "run_times": {"relaxation_and_ground_state": ["The learned potential PET-MAD, first guess at the structure, which DFT may not use (4 atoms): 14 s on 4 vCPUs (AMD EPYC).", "Our DFT code, r²SCAN single point, 16 runs: from 5 s (4 atoms, 768 k-points, light settings) to 28 s (8 atoms, 294 k-points, spin-polarised, light settings) on 4 vCPUs, summing to 2.9 min.", "Our DFT code, r²SCAN relaxation (4 atoms, 640 k-points, 6 steps): 9 s on 4 vCPUs (AMD EPYC).", "Our DFT code, r²SCAN relaxation (4 atoms, 3,456 k-points, 6 steps): 11 s on 16 vCPUs (Intel Xeon).", "Our DFT code, r²SCAN single point with band energies (4 atoms, 686 k-points, bands at 333 k-points): 8 s on 4 vCPUs (AMD EPYC).", "Our DFT code, r²SCAN single point with density of states (4 atoms, 2,304 k-points): 40 s on 4 vCPUs (Intel Xeon).", "Our DFT code, r²SCAN+SOC single point with density of states (4 atoms, 2,304 k-points): 16 s on 16 vCPUs (Intel Xeon).", "Together these used 23 vCPU-minutes."]}}